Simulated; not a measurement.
{"formula": "Ba3SrSn2", "space_group": "Ibam", "property": "lattice thermal conductivity", "of": {"temperature_K": 300}, "method": {"name": "the phonons' Boltzmann equation with three-phonon, four-phonon and isotope scattering, and wave-like tunnelling between branches, on forces from r²SCAN", "program": "The DFT code, phono3py 4.13 and FourPhonon 1.3, with our own scripts for the force constants", "known_error": "In our test of r²SCAN near 300 K on 44 crystals that are bonded in three dimensions, it lay typically 13% above single crystals' measured values and 50% above polycrystals', and one in ten was off by a factor of 2."}, "notes": ["Ba and Sr are ordered here on sites with like surroundings, over which a real sample may mix them at random. The conductivity is the ordered model's. Scattering by disorder is left out, so the disordered alloy's may be several times lower, above all where it mixes unlike masses.", "The conductivity is a mean over directions, for the perfect lattice as it is at 0 K, whether or not that survives to this temperature.", "The force constants were fitted to the forces in 118 randomly displaced supercells, without the long-range forces of Born charges, for which the crystal's gap in r²SCAN is too narrow.", "The strongest bonds set the cubic forces' share, which says little of a loosely held atom.", "The carriers' medians are weighted by the heat that each mode carries, and that of the free path needn't be the product of the other two. These medians follow whichever modes still carry the heat, so more scattering can raise them.", "Branches are counted from the lowest at each wavevector.", "The phonons' mesh has 810 wavevectors, and a listed mode's share of the heat is that of all its equivalent wavevectors together. The modes nearest Γ also stand for the longer waves that the mesh misses, so their shares, and those of the lowest frequencies, depend on the mesh. The four-phonon rates are sampled at random, so the lifetime and share of a mode that is scattered mostly that way can be far off.", "Tunnelling between branches is in the conductivity, and is left out of the shares of the heat and of the medians.", "An element's sites are numbered in the order in which the structure lists them.", "Wavevectors q are in the reciprocal axes of the conventional cell. After ≡ comes the shortest equivalent one.", "The values leave out spin–orbit coupling.", "The remaining notes are on the crystal's structure and ground state.", "The ground state's two gaps alone don't show whether spin–orbit coupling has inverted the bands."], "caution": "The crystal's structure or ground state is in some doubt; see the notes after the results.", "structure": {"cell": {"a": 7.853, "b": 17.577, "c": 7.721}, "sites": [["Ba", "4a", 0, 0, 0.25], ["Ba", "8j", 0.2313, 0.3152, 0], ["Sr", "4b", 0.5, 0, 0.25], ["Sn", "8j", 0.2376, 0.6201, 0]], "relaxed_in": "r²SCAN", "starting_structure": "a calculated one from the Alexandria database"}, "values": {"conductivity_W_per_m_K": 0.7, "conductivity_by_axis_W_per_m_K": {"a": 0.65, "b": 0.71, "c": 0.74}, "isotopically_pure_conductivity_W_per_m_K": 0.7, "conductivity_in_100_nm_grains_W_per_m_K": 0.57, "conductivity_by_axis_within_one_100_nm_grain_W_per_m_K": {"a": 0.54, "b": 0.55, "c": 0.62}, "frequency_below_which_heat_is_carried_in_100_nm_grains_cm-1": {"50%": 39, "90%": 110}, "percent_of_heat_by_the_lowest_three_branches_in_100_nm_grains": 41, "lattice_thermal_diffusivity_mm2_per_s": 0.76, "isochoric_heat_capacity_MJ_per_m3_K": 0.92, "heat_carriers": {"median_free_path_nm": 5.8, "median_speed_km_per_s": 1.3, "median_lifetime_ps": 4.5, "percent_of_heat_capacity_that_carries_half_the_heat": 2.0}, "frequency_below_which_heat_is_carried_cm-1": {"50%": 29, "90%": 104}, "percent_of_heat_by_frequency_cm-1": {"0 to 20": 38, "20 to 40": 23, "40 to 60": 13, "60 to 80": 6, "80 to 100": 9, "100 to 120": 6, "over 120": 4}, "percent_of_heat_by_branch": {"1": 13, "2": 21, "3": 18, "4": 2, "5": 2, "6": 2, "7 to 36": 41}, "modes_that_carry_the_most_heat": [{"branch": 3, "at": "q = (0, 1/5, 0)", "equivalent_wavevectors": 2, "frequency_cm-1": 12, "speed_km_per_s": 3.1, "lifetime_ps": 140, "percent_of_heat": 6.3}, {"branch": 2, "at": "q = (1/9, 0, 0)", "equivalent_wavevectors": 2, "frequency_cm-1": 9, "speed_km_per_s": 1.9, "lifetime_ps": 130, "percent_of_heat": 2.9}, {"branch": 2, "at": "q = (0, 0, 1/9)", "equivalent_wavevectors": 2, "frequency_cm-1": 9, "speed_km_per_s": 1.9, "lifetime_ps": 110, "percent_of_heat": 2.6}, {"branch": 2, "at": "q = (1/9, 1/5, 0)", "equivalent_wavevectors": 4, "frequency_cm-1": 11, "speed_km_per_s": 1.7, "lifetime_ps": 52, "percent_of_heat": 1.6}, {"branch": 3, "at": "q = (1/9, 1/5, 0)", "equivalent_wavevectors": 4, "frequency_cm-1": 16, "speed_km_per_s": 2.7, "lifetime_ps": 20, "percent_of_heat": 1.5}, {"branch": 2, "at": "q = (1/9, 1/5, 1/9)", "equivalent_wavevectors": 8, "frequency_cm-1": 13, "speed_km_per_s": 1.6, "lifetime_ps": 30, "percent_of_heat": 1.4}, {"branch": 3, "at": "q = (1/9, 1/5, 1/9)", "equivalent_wavevectors": 8, "frequency_cm-1": 21, "speed_km_per_s": 2.6, "lifetime_ps": 11, "percent_of_heat": 1.4}, {"branch": 2, "at": "q = (0, 1/5, 1/9)", "equivalent_wavevectors": 4, "frequency_cm-1": 11, "speed_km_per_s": 1.8, "lifetime_ps": 42, "percent_of_heat": 1.4}], "heat_capacity_weighted_anharmonic_linewidth_percent_of_frequency": 3.9, "cubic_forces_at_classical_thermal_displacements_percent_of_harmonic": 20, "four_phonon_percent_of_heat_carrying_phonons_scattering": 18, "tunnelling_percent_of_conductivity": 17}, "ground_state": {"method": "r²SCAN", "program": "dft", "energy_above_hull_meV_per_atom": 66, "magnetic_order": "none"}, "notes_on_the_results": {"notes": ["The conductivity would be 21% higher without four-phonon scattering, and unchanged in the relaxation-time approximation.", "Our own correction for the longest sound waves, which phono3py's mesh samples poorly, gives 9% of the conductivity.", "The grains' walls are taken to scatter every phonon. The conductivity in grains includes 0.12 W/(m K) of tunnelling, which was calculated again with the walls' scattering added to the modes' widths. The values by axis within one grain include tunnelling.", "Tunnelling isn't calculated again for the mean values without four-phonon scattering and with one isotope of each element, but is held at 0.12 W/(m K).", "By the fitted force constants, the lowest optical mode at Γ is 34 cm⁻¹, moving the atoms mostly along c, with 74% of its kinetic energy on Ba (62% on Ba2 and 12% on Ba1) and 22% on Sn; and the lowest mode of the waves that double the cell, at the zone-boundary point q = (0, 0, 1) ≡ (0, 1, 0), is 19 cm⁻¹, moving the atoms mostly along c, with 88% of its kinetic energy on Ba (79% on Ba2). Under 40 cm⁻¹ the fit can be off by tens of cm⁻¹, and can hide a weak instability. A mode can be low because its atoms are heavy, so these shares needn't show which atom is held most loosely.", "A separate calculation of its harmonic spectrum, by frozen waves, found no imaginary mode at its own wavevectors.", "The remaining notes are on the crystal's structure and ground state.", "In r²SCAN, a gap as narrow as this crystal's is often half the real one, or less."]}, "run_times": {"this_property": ["Drawing of randomly displaced supercells: 1 s on 4 vCPUs (AMD EPYC).", "r²SCAN single point, 122 runs: from 14 s (36 atoms, 18 k-points) to 5.5 min (60 atoms, 16 k-points) on 16 vCPUs, summing to 1.7 h.", "phono3py and FourPhonon, phonon Boltzmann transport with three-phonon scattering and randomly sampled four-phonon processes, after a fit of force constants to given forces (12 atoms, 810 three-phonon q-points): 5.5 min on 16 vCPUs (AMD EPYC).", "Together these used 28 vCPU-hours."]}}